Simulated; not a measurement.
{"formula": "YRuGa3", "space_group": "Pm-3m", "property": "surface energy and work function", "of": {"face": "(1 1 1)", "termination": "half a plane of Y, with 3 Ga at 0.77 Å beneath it as cut"}, "method": {"name": "r²SCAN on a slab", "program": "dft", "known_error": "In our r²SCAN tests, work functions were 0.2 eV too low on average and up to 0.7 (37 faces of 16 crystals), and five elements' mean surface energies within 21% of measurement; compounds' are untested."}, "notes": ["The surface stress is rough: in our test on one face of a metal, it went from 0.8 to 1.9 N/m with the mesh and the thickness.", "The cut leaves half of one plane on each side, and a face that ends in a whole plane can have very different values.", "The cut breaks 21.2 Y–Ga (2.95 to 3.19 Å), 11.3 Ga–Ga (2.67 to 3.22 Å), 8.5 Ru–Ga (2.65 Å) and 8.5 Y–Ru (3.19 Å) bonds per nm², for the two new faces together.", "The slab is bare and stoichiometric. A learned potential (PET-OMat) chose its cut and starting positions, from which r²SCAN relaxed it, with its middle held. A reconstruction may have been missed, and no other thickness was tried."], "values": {"surface_energy_J_per_m2": 1.56, "work_function_eV": 3.31, "tensile_surface_stress_averaged_over_directions_N_per_m": 2.5, "outer_atoms_move_out_from_slab_middle_A": {"Y": -0.28}}, "structure": {"cell": {"a": 6.387}, "sites": [["Y", "3c", 0, 0.5, 0.5], ["Ru", "3d", 0.5, 0, 0], ["Ga", "1b", 0.5, 0.5, 0.5], ["Ga", "8g", 0.2091, 0.2091, 0.2091]], "relaxed_in": "r²SCAN", "starting_structure": "a calculated one from the Materials Project", "slab": {"atoms": 90, "thickness_A": 11.1, "surface_cell": {"a": 9.03, "b": 15.64, "gamma": 90.0}}}, "ground_state": {"method": "r²SCAN", "program": "dft", "energy_above_hull_meV_per_atom": 12, "magnetic_order": "none"}, "notes_on_the_results": {"notes": ["Another cut of this face gives 1.53 J/m², as the mean of its two sides."]}, "run_times": {"this_property": ["The learned potential PET-OMat, first guess at the structure, which DFT may not use (15 atoms): 9 s on 4 vCPUs (AMD EPYC).", "The learned potential PET-OMat, screening and relaxations of candidate slabs, 3 runs (at most 112 atoms): from 77 s (1 face) to 3.1 min (8 faces) on 16 vCPUs (AMD EPYC), summing to 6.3 min.", "r²SCAN relaxation in a fixed cell, 4 runs (cell with vacuum): from 34 s (30 atoms, 36 k-points, 5 steps) to 4.8 min (90 atoms, 12 k-points, 8 steps) on 16 vCPUs (AMD EPYC), summing to 7.2 min.", "r²SCAN single point, 6 runs: from 10 s (15 atoms, 891 k-points) to 4.1 min (90 atoms, 24 k-points, cell with vacuum) on 16 vCPUs (AMD EPYC), summing to 7.2 min.", "r²SCAN single point, 2 runs (15 atoms): 40 s (648 k-points) and 1.7 min (810 k-points) on 4 vCPUs (AMD EPYC).", "Together these used 5.7 vCPU-hours.", "These runs were for 4 cuts of its faces together."]}}